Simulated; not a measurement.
{"formula": "AgZnIrF6", "space_group": "P-31c", "property": "spin–orbit splittings at the band edges", "method": {"name": "r²SCAN with spin–orbit coupling", "program": "dft", "known_error": "In our tests on 11 semiconductors with no atom heavier than tellurium, r²SCAN's split-off energies were typically 5% under the measured ones (in Carrier and Wei, arXiv:cond-mat/0403409), while its gaps are usually too narrow, and its spin splittings have had only one test against measurement (Sakano et al., arXiv:1205.3005)."}, "notes": ["The bands, and so the gap, were made self-consistent with spin–orbit coupling, with no atom moved.", "The crystal has an inversion, which with time reversal keeps every level twofold, so no band's spins are split.", "The remaining notes are on the crystal's structure and ground state.", "r²SCAN puts Cu's and Ag's filled d levels too high, so such a compound's gap is typically 1 to 2 eV too narrow, and can close.", "With spin–orbit coupling a gap in r²SCAN is usually too narrow, so it needn't be nearer the real one than the gap without."], "structure": {"cell": {"a": 5.398, "c": 10.194}, "sites": [["Ag", "2b", 0, 0, 0], ["Zn", "2c", "1/3", "2/3", 0.25], ["Ir", "2d", "2/3", "1/3", 0.25], ["F", "12i", 0.0036, 0.359, 0.6471]], "relaxed_in": "r²SCAN", "starting_structure": "a calculated one from the Alexandria database"}, "values": {"r²SCAN_gap_without_the_coupling_eV": 2.04, "r²SCAN_gap_with_the_coupling_eV": 1.73, "valence_top_at": "Γ", "conduction_bottom_at": "Γ", "valence_spin_splitting_meV": 0, "valence_spin_splitting_coefficient_α_eV_Å": 0, "conduction_spin_splitting_meV": 0, "conduction_spin_splitting_coefficient_α_eV_Å": 0}, "ground_state": {"method": "r²SCAN", "program": "dft", "energy_above_hull_meV_per_atom": 48, "magnetic_order": "none"}, "notes_on_the_results": {"notes": ["Without the coupling, neither edge is a threefold level that lies clear of the other bands, so no split-off energy is given."]}, "run_times": {"this_property": ["r²SCAN+SOC single point with band energies (18 atoms, 48 k-points, with a search for the band edges over many further k-points): 11 s on 16 vCPUs (AMD EPYC)."]}}